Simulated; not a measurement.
{"formula": "Cu3Ag", "space_group": "P2_1/m", "property": "relaxed structure and formation energy", "method": {"name": "r²SCAN", "program": "dft", "known_error": "On alloys and other crystals with few anions or none in our tests, it missed measured formation enthalpies by 0.05 eV per atom and volumes by 1.5% on average. Its competing phases and elements may have used any of our builds. Put on one zero, their energies agreed within 0.13 meV per atom in nine of ten, but about one magnetic run in fifty ended in another state."}, "notes": ["A learned potential took the relaxation's first steps, and DFT finished it. No distortion of lower symmetry was looked for, except any that an order of spins or orbitals brings, so the crystal may be unstable against one.", "The hull is built from a list of measured and predicted phases of these elements, in the same method. Most of those were relaxed by a learned potential and then loosely by DFT, which in a few left the potential's cell as it was.", "In our tests the cohesive energies of 22 transition metals missed by 0.4 eV per atom on average, and a compound carries its elements' errors in proportion.", "The states at the Fermi level are averaged over about 0.1 eV.", "A label such as Cu1 counts that element's sites, in the structure's order.", "The formation energy is relative to fcc Cu and fcc Ag."], "structure": {"cell": {"a": 5.365, "b": 2.693, "c": 7.191, "beta": 90.62}, "sites": [["Cu", "2e", 0.1101, 0.25, 0.3843], ["Cu", "2e", 0.1231, 0.25, 0.8624], ["Cu", "2e", 0.6361, 0.25, 0.3907], ["Ag", "2e", 0.6322, 0.25, 0.862]], "relaxed_in": "r²SCAN", "before_relaxation": {"source": "a calculated one from the Open Quantum Materials Database", "space_group": "P2_1/m", "cell": {"a": 5.407, "b": 2.723, "c": 7.27, "beta": 90.71}, "sites": [["Cu", "2e", 0.1112, 0.25, 0.3845], ["Cu", "2e", 0.1231, 0.25, 0.8618], ["Cu", "2e", 0.6354, 0.25, 0.3902], ["Ag", "2e", 0.6325, 0.25, 0.8627]]}}, "values": {"formation_energy_eV_per_atom": 0.093, "energy_above_hull_meV_per_atom": 93, "cohesive_energy_eV_per_atom": 3.54, "band_gap_eV": 0.0, "states_at_fermi_level_per_eV_per_atom": 0.28, "unenhanced_sommerfeld_coefficient_mJ_per_K2_per_mol_of_atoms": 0.65, "density_g_per_cm3": 9.54, "volume_Å3_per_atom": 12.98, "magnetic_order": "none", "dimensions_of_bonding": 3, "is_polar": false, "nearest_neighbours_Å": {"Cu–Cu": 2.45, "Cu–Ag": 2.63}, "neighbours": {"Cu1": "10 Cu at 2.45 to 2.82 Å and 2 Ag at 2.63 Å [cuboctahedron]", "Cu2": "8 Cu at 2.54 to 2.74 Å and 4 Ag (1 at 2.63, 2 at 2.72 and 1 at 2.73 Å) [cuboctahedron]", "Cu3": "10 Cu at 2.50 to 2.82 Å and 2 Ag at 2.67 Å [cuboctahedron]", "Ag": "8 Cu at 2.63 to 2.73 Å and 4 Ag (2 at 2.69 and 2 at 2.80 Å) [cuboctahedron]"}, "lowest_mixture_of_other_formulas": [{"formula": "Cu", "share_of_atoms": 0.75}, {"formula": "Ag", "share_of_atoms": 0.25}], "energy_above_that_mixture_meV_per_atom": 93}, "notes_on_the_results": {"notes": ["Another structure of this formula, one from OQMD in space group P4/nmm, lies 36 meV per atom below the crystal. That structure has a formation energy of 0.058 eV per atom and 12.9 Å³ per atom, and is listed with 8 atoms in its primitive cell. On its own mesh of k-points, that structure's gap is zero in r²SCAN.", "No lower state came from starting with parallel spins."]}, "run_times": {"relaxation_and_ground_state": ["The learned potential PET-MAD, first guess at the structure, which DFT may not use (8 atoms): 12 s on 4 vCPUs (AMD EPYC).", "r²SCAN single point, 4 runs (8 atoms): from 12 s (300 k-points, light settings) to 27 s (300 k-points, spin-polarised, light settings) on 4 vCPUs (Intel Xeon), summing to 79 s.", "r²SCAN single point (8 atoms, 810 k-points): 11 s on 16 vCPUs (AMD EPYC).", "r²SCAN relaxation, 2 runs (8 atoms): 12 s (360 k-points, 5 steps) and 16 s (810 k-points, 4 steps) on 16 vCPUs (AMD EPYC).", "r²SCAN single point with band energies (8 atoms, 400 k-points, bands at 547 k-points): 8 s on 16 vCPUs (AMD EPYC).", "Together these used 19 vCPU-minutes."]}}